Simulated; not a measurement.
{"material": "amorphous Al₀.₆Sc₀.₄O₁.₅ on GaN", "family": "amorphous insulators on GaN and silicon carbide", "design": {"channel": "GaN", "host": "Al", "guest": "Sc", "share": 0.4, "nitrogen": 0}, "what": "one periodic stack of amorphous Al₀.₆Sc₀.₄O₁.₅ and GaN(0001), with two interfaces", "formula": "Al30Ga120Sc20H18N120O84", "method": "Quenched from the melt with the learned potential PET-MAD, and partly relaxed in r²SCAN with the channel's inner planes held. The barriers use this stack's line-up, HSE06 edges for the channel, and dielectric-dependent PBE0 edges for the vibrating glass. The channel is two mirrored halves, whose backs are capped with hydrogen and face each other across a gap.", "check_against_measurements": {"summary": "Barriers for holes were compared with 18 photoemission values from three groups, mostly of simple oxides on GaN. A change of insulator within one group's values was 0.63 eV off, against 1.03 eV for predicting no change, but among the metal oxides alone it was hardly better than predicting no change. Barriers for electrons failed the same check (1.6 eV off, no better than no change), and oxynitrides, the interface's own dipole and the other properties are unchecked.", "properties": {"barrier for holes": {"bar": "missed, with an error in a change of 0.63 eV, where 0.5 was allowed and predicting no change gives 1.03", "least_change_taken_as_resolved": "0.65 eV"}}, "failed": {"barrier for electrons": "an error in a change of 1.63 eV, against a bar of 0.50 and 1.60 for predicting no change"}}, "known_limit": "Against 12 measured cases on GaN and SiC, ten of this method's conduction edges were within about 0.8 eV, as often high as low. MgO's was about 3 eV too low, and that of an oxide of Al and Ti 1.5 eV too high. So a change in the barrier for electrons between insulators was no better than predicting none.", "caveats": ["By our own rule, a cell is partly crystallised if its cations' strongest Bragg peak is over half a perfect crystal's. Glassy ones have 0.15 to 0.4 of it, and some lie between.", "The hybrid's gaps of these glasses can miss those of real films by about 2 eV either way. Silica's is 9.9 eV against a measured 8.9 (Afanas'ev and Stesmans, 2000), and MgO's barriers on GaN are 2.3 eV for holes and 0.1 for electrons, against a measured 1.2 and 2.8 (Supardan and colleagues, 2019)."], "against_photoemission": "This very pair wasn't compared. In the check's Al₂O₃ on GaN, the insulator's conduction edge over the channel's valence edge is 0.13 eV above the median of 3 series of measurements (whose values span 0.8 eV), and the barrier for holes is within 0.1 eV of the median of 2 series of measurements (whose values span 0.8 eV). In the check's Al₀.₆₄Ti₀.₃₆O₁.₆₈ on GaN, the insulator's conduction edge over the channel's valence edge is 1.55 eV above one group's measured value, and the barrier for holes is 0.66 eV above one group's measured value. This design may miss by another amount.", "quench_ps": 13.8, "partly_crystallised": false, "strongest_bragg_peak_of_the_cations": 0.172, "barriers_ev": {"electrons": 2.12, "holes": 1.242}, "r2scan_gap_at_one_k_point_ev": 2.34, "largest_force_left_ev_angstrom": 0.039, "structure_from_learned_potential": {"lattice_angstrom": [[9.567, 5.524, 0.0], [-9.567, 5.524, 0.0], [0.0, 0.0, 45.898]], "sites_fractional": [["Ga", 0.9986, 0.4898, 0.6134], ["Ga", 0.1627, 0.8299, 0.6097], ["Ga", 0.9973, 0.9968, 0.6112], ["Ga", 0.1639, 0.3291, 0.609], ["Ga", 0.3251, 0.6645, 0.6078], ["Ga", 0.332, 0.1625, 0.6077], ["Ga", 0.4955, 0.5007, 0.6107], ["Ga", 0.6589, 0.8233, 0.6132], ["Ga", 0.4947, 0.996, 0.6123], ["Ga", 0.6634, 0.33, 0.6126], ["Ga", 0.8284, 0.6625, 0.6112], ["Ga", 0.831, 0.1598, 0.6133], ["N", 0.1558, 0.6598, 0.5965], ["N", 0.3299, 0.9948, 0.5959], ["N", 0.1622, 0.1611, 0.5964], ["N", 0.3294, 0.4978, 0.596], ["N", 0.4988, 0.8322, 0.5973], ["N", 0.5013, 0.3361, 0.5969], ["N", 0.6627, 0.662, 0.597], ["N", 0.8266, 0.9918, 0.599], ["N", 0.6652, 0.1625, 0.5986], ["N", 0.8329, 0.4961, 0.5991], ["N", 0.9955, 0.8306, 0.597], ["N", 0.9949, 0.3238, 0.5969], ["Ga", 0.1642, 0.6652, 0.5543], ["Ga", 0.3334, 0.9989, 0.554], ["Ga", 0.1655, 0.1656, 0.5541], ["Ga", 0.3333, 0.4995, 0.5539], ["Ga", 0.501, 0.8342, 0.5549], ["Ga", 0.5015, 0.3348, 0.5545], ["Ga", 0.6663, 0.6664, 0.5547], ["Ga", 0.8321, 0.9991, 0.5556], ["Ga", 0.6668, 0.1661, 0.5556], ["Ga", 0.8337, 0.4994, 0.5557], ["Ga", 0.9994, 0.8332, 0.5546], ["Ga", 0.9987, 0.3321, 0.5547], ["N", 0.0, 0.5, 0.5408], ["N", 0.1667, 0.8333, 0.5408], ["N", 0.0, 0.0, 0.5408], ["N", 0.1667, 0.3333, 0.5408], ["N", 0.3333, 0.6667, 0.5408], ["N", 0.3333, 0.1667, 0.5408], ["N", 0.5, 0.5, 0.5408], ["N", 0.6667, 0.8333, 0.5408], ["N", 0.5, 0.0, 0.5408], ["N", 0.6667, 0.3333, 0.5408], ["N", 0.8333, 0.6667, 0.5408], ["N", 0.8333, 0.1667, 0.5408], ["Ga", 0.0, 0.5, 0.4981], ["Ga", 0.1667, 0.8333, 0.4981], ["Ga", 0.0, 0.0, 0.4981], ["Ga", 0.1667, 0.3333, 0.4981], ["Ga", 0.3333, 0.6667, 0.4981], ["Ga", 0.3333, 0.1667, 0.4981], ["Ga", 0.5, 0.5, 0.4981], ["Ga", 0.6667, 0.8333, 0.4981], ["Ga", 0.5, 0.0, 0.4981], ["Ga", 0.6667, 0.3333, 0.4981], ["Ga", 0.8333, 0.6667, 0.4981], ["Ga", 0.8333, 0.1667, 0.4981], ["N", 0.1667, 0.6667, 0.4842], ["N", 0.3333, 1.0, 0.4842], ["N", 0.1667, 0.1667, 0.4842], ["N", 0.3333, 0.5, 0.4842], ["N", 0.5, 0.8333, 0.4842], ["N", 0.5, 0.3333, 0.4842], ["N", 0.6667, 0.6667, 0.4842], ["N", 0.8333, 1.0, 0.4842], ["N", 0.6667, 0.1667, 0.4842], ["N", 0.8333, 0.5, 0.4842], ["N", 0.0, 0.8333, 0.4842], ["N", 1.0, 0.3333, 0.4842], ["Ga", 0.1667, 0.6667, 0.4415], ["Ga", 0.3333, 1.0, 0.4415], ["Ga", 0.1667, 0.1667, 0.4415], ["Ga", 0.3333, 0.5, 0.4415], ["Ga", 0.5, 0.8333, 0.4415], ["Ga", 0.5, 0.3333, 0.4415], ["Ga", 0.6667, 0.6667, 0.4415], ["Ga", 0.8333, 1.0, 0.4415], ["Ga", 0.6667, 0.1667, 0.4415], ["Ga", 0.8333, 0.5, 0.4415], ["Ga", 0.0, 0.8333, 0.4415], ["Ga", 1.0, 0.3333, 0.4415], ["N", 0.0, 0.5, 0.4276], ["N", 0.1667, 0.8333, 0.4276], ["N", 0.0, 0.0, 0.4276], ["N", 0.1667, 0.3333, 0.4276], ["N", 0.3333, 0.6667, 0.4276], ["N", 0.3333, 0.1667, 0.4276], ["N", 0.5, 0.5, 0.4276], ["N", 0.6667, 0.8333, 0.4276], ["N", 0.5, 0.0, 0.4276], ["N", 0.6667, 0.3333, 0.4276], ["N", 0.8333, 0.6667, 0.4276], ["N", 0.8333, 0.1667, 0.4276], ["Ga", 0.0, 0.5, 0.385], ["Ga", 0.1667, 0.8333, 0.385], ["Ga", 0.0, 0.0, 0.385], ["Ga", 0.1667, 0.3333, 0.385], ["Ga", 0.3333, 0.6667, 0.385], ["Ga", 0.3333, 0.1667, 0.385], ["Ga", 0.5, 0.5, 0.385], ["Ga", 0.6667, 0.8333, 0.385], ["Ga", 0.5, 0.0, 0.385], ["Ga", 0.6667, 0.3333, 0.385], ["Ga", 0.8333, 0.6667, 0.385], ["Ga", 0.8333, 0.1667, 0.385], ["N", 0.1667, 0.6667, 0.371], ["N", 0.3333, 1.0, 0.371], ["N", 0.1667, 0.1667, 0.371], ["N", 0.3333, 0.5, 0.371], ["N", 0.5, 0.8333, 0.371], ["N", 0.5, 0.3333, 0.371], ["N", 0.6667, 0.6667, 0.371], ["N", 0.8333, 1.0, 0.371], ["N", 0.6667, 0.1667, 0.371], ["N", 0.8333, 0.5, 0.371], ["N", 0.0, 0.8333, 0.371], ["N", 1.0, 0.3333, 0.371], ["H", 0.3333, 1.0, 0.3488], ["H", 0.1667, 0.1667, 0.3488], ["H", 0.3333, 0.5, 0.3488], ["H", 0.5, 0.8333, 0.3488], ["H", 0.6667, 0.6667, 0.3488], ["H", 0.6667, 0.1667, 0.3488], ["H", 0.8333, 0.5, 0.3488], ["H", 0.0, 0.8333, 0.3488], ["H", 1.0, 0.3333, 0.3488], ["Ga", 0.0081, 0.499, 0.9995], ["Ga", 0.1738, 0.8381, 0.0029], ["Ga", 0.9979, 0.9931, 0.9968], ["Ga", 0.1696, 0.3345, 0.0029], ["Ga", 0.3383, 0.6741, 0.9988], ["Ga", 0.34, 0.1688, 0.0017], ["Ga", 0.5004, 0.5033, 0.999], ["Ga", 0.6662, 0.8372, 0.0007], ["Ga", 0.505, 0.004, 0.0031], ["Ga", 0.673, 0.3336, 0.9982], ["Ga", 0.8449, 0.6665, 0.9992], ["Ga", 0.844, 0.1712, 0.0018], ["N", 0.1706, 0.669, 0.0141], ["N", 0.339, 0.0044, 0.0162], ["N", 0.1659, 0.1603, 0.0132], ["N", 0.3372, 0.5065, 0.0141], ["N", 0.5015, 0.8348, 0.0153], ["N", 0.5084, 0.3395, 0.0131], ["N", 0.6736, 0.669, 0.0114], ["N", 0.8378, 0.9998, 0.0134], ["N", 0.6744, 0.1711, 0.0141], ["N", 0.8387, 0.4977, 0.0133], ["N", 0.0031, 0.8345, 0.014], ["N", 0.0058, 0.3361, 0.0163], ["Ga", 0.1672, 0.6662, 0.0565], ["Ga", 0.334, 0.0007, 0.0578], ["Ga", 0.1657, 0.1645, 0.0562], ["Ga", 0.3342, 0.5017, 0.0565], ["Ga", 0.4996, 0.8328, 0.0572], ["Ga", 0.5019, 0.3347, 0.0562], ["Ga", 0.6678, 0.6667, 0.0556], ["Ga", 0.8346, 0.0, 0.0563], ["Ga", 0.6681, 0.1682, 0.0567], ["Ga", 0.8341, 0.4993, 0.056], ["Ga", 0.9999, 0.8339, 0.0565], ["Ga", 0.0006, 0.3342, 0.0576], ["N", 0.0, 0.5, 0.0705], ["N", 0.1667, 0.8333, 0.0705], ["N", 0.0, 0.0, 0.0705], ["N", 0.1667, 0.3333, 0.0705], ["N", 0.3333, 0.6667, 0.0705], ["N", 0.3333, 0.1667, 0.0705], ["N", 0.5, 0.5, 0.0705], ["N", 0.6667, 0.8333, 0.0705], ["N", 0.5, 0.0, 0.0705], ["N", 0.6667, 0.3333, 0.0705], ["N", 0.8333, 0.6667, 0.0705], ["N", 0.8333, 0.1667, 0.0705], ["Ga", 0.0, 0.5, 0.1132], ["Ga", 0.1667, 0.8333, 0.1132], ["Ga", 0.0, 0.0, 0.1132], ["Ga", 0.1667, 0.3333, 0.1132], ["Ga", 0.3333, 0.6667, 0.1132], ["Ga", 0.3333, 0.1667, 0.1132], ["Ga", 0.5, 0.5, 0.1132], ["Ga", 0.6667, 0.8333, 0.1132], ["Ga", 0.5, 0.0, 0.1132], ["Ga", 0.6667, 0.3333, 0.1132], ["Ga", 0.8333, 0.6667, 0.1132], ["Ga", 0.8333, 0.1667, 0.1132], ["N", 0.1667, 0.6667, 0.1271], ["N", 0.3333, 1.0, 0.1271], ["N", 0.1667, 0.1667, 0.1271], ["N", 0.3333, 0.5, 0.1271], ["N", 0.5, 0.8333, 0.1271], ["N", 0.5, 0.3333, 0.1271], ["N", 0.6667, 0.6667, 0.1271], ["N", 0.8333, 1.0, 0.1271], ["N", 0.6667, 0.1667, 0.1271], ["N", 0.8333, 0.5, 0.1271], ["N", 0.0, 0.8333, 0.1271], ["N", 1.0, 0.3333, 0.1271], ["Ga", 0.1667, 0.6667, 0.1698], ["Ga", 0.3333, 1.0, 0.1698], ["Ga", 0.1667, 0.1667, 0.1698], ["Ga", 0.3333, 0.5, 0.1698], ["Ga", 0.5, 0.8333, 0.1698], ["Ga", 0.5, 0.3333, 0.1698], ["Ga", 0.6667, 0.6667, 0.1698], ["Ga", 0.8333, 1.0, 0.1698], ["Ga", 0.6667, 0.1667, 0.1698], ["Ga", 0.8333, 0.5, 0.1698], ["Ga", 0.0, 0.8333, 0.1698], ["Ga", 1.0, 0.3333, 0.1698], ["N", 0.0, 0.5, 0.1837], ["N", 0.1667, 0.8333, 0.1837], ["N", 0.0, 0.0, 0.1837], ["N", 0.1667, 0.3333, 0.1837], ["N", 0.3333, 0.6667, 0.1837], ["N", 0.3333, 0.1667, 0.1837], ["N", 0.5, 0.5, 0.1837], ["N", 0.6667, 0.8333, 0.1837], ["N", 0.5, 0.0, 0.1837], ["N", 0.6667, 0.3333, 0.1837], ["N", 0.8333, 0.6667, 0.1837], ["N", 0.8333, 0.1667, 0.1837], ["Ga", 0.0, 0.5, 0.2263], ["Ga", 0.1667, 0.8333, 0.2263], ["Ga", 0.0, 0.0, 0.2263], ["Ga", 0.1667, 0.3333, 0.2263], ["Ga", 0.3333, 0.6667, 0.2263], ["Ga", 0.3333, 0.1667, 0.2263], ["Ga", 0.5, 0.5, 0.2263], ["Ga", 0.6667, 0.8333, 0.2263], ["Ga", 0.5, 0.0, 0.2263], ["Ga", 0.6667, 0.3333, 0.2263], ["Ga", 0.8333, 0.6667, 0.2263], ["Ga", 0.8333, 0.1667, 0.2263], ["N", 0.1667, 0.6667, 0.2403], ["N", 0.3333, 1.0, 0.2403], ["N", 0.1667, 0.1667, 0.2403], ["N", 0.3333, 0.5, 0.2403], ["N", 0.5, 0.8333, 0.2403], ["N", 0.5, 0.3333, 0.2403], ["N", 0.6667, 0.6667, 0.2403], ["N", 0.8333, 1.0, 0.2403], ["N", 0.6667, 0.1667, 0.2403], ["N", 0.8333, 0.5, 0.2403], ["N", 0.0, 0.8333, 0.2403], ["N", 1.0, 0.3333, 0.2403], ["H", 0.3333, 1.0, 0.2625], ["H", 0.1667, 0.1667, 0.2625], ["H", 0.3333, 0.5, 0.2625], ["H", 0.5, 0.8333, 0.2625], ["H", 0.6667, 0.6667, 0.2625], ["H", 0.6667, 0.1667, 0.2625], ["H", 0.8333, 0.5, 0.2625], ["H", 0.0, 0.8333, 0.2625], ["H", 1.0, 0.3333, 0.2625], ["O", 0.1064, 0.6858, 0.9156], ["O", 0.0827, 0.4202, 0.8606], ["O", 0.6201, 0.7049, 0.7301], ["O", 0.4792, 0.097, 0.7588], ["O", 0.3816, 0.2132, 0.8093], ["O", 0.1027, 0.8835, 0.7548], ["Sc", 0.6137, 0.5276, 0.7597], ["O", 0.0572, 0.4916, 0.9614], ["O", 0.2202, 0.0217, 0.9184], ["O", 0.6401, 0.1714, 0.7028], ["Al", 0.7603, 0.8957, 0.7405], ["O", 0.427, 0.1068, 0.8641], ["O", 0.3979, 0.4392, 0.9069], ["O", 0.6233, 0.7715, 0.6526], ["Al", 0.4698, 0.5564, 0.8241], ["Sc", 0.476, 0.1549, 0.6758], ["Al", 0.5181, 0.203, 0.7908], ["O", 0.6366, 0.3726, 0.7801], ["Al", 0.7486, 0.5047, 0.8683], ["O", 0.3128, 0.6709, 0.6472], ["O", 0.7044, 0.3442, 0.9558], ["O", 0.5004, 0.0188, 0.9634], ["Al", 0.8105, 0.7323, 0.8018], ["O", 0.1461, 0.8284, 0.65], ["O", 0.6751, 0.047, 0.9208], ["Al", 0.0459, 0.3302, 0.9385], ["O", 0.592, 0.1339, 0.8157], ["Al", 0.49, 0.7985, 0.8748], ["O", 0.6231, 0.6192, 0.8014], ["O", 0.4423, 0.7595, 0.6946], ["O", 0.7273, 0.648, 0.8663], ["O", 0.4616, 0.4887, 0.9596], ["Al", 0.9881, 0.5751, 0.8204], ["O", 0.3832, 0.2956, 0.6966], ["O", 0.2047, 0.1456, 0.7487], ["O", 0.8982, 0.2981, 0.9135], ["O", 0.315, 0.6487, 0.7464], ["Sc", 0.1906, 0.5353, 0.7799], ["O", 0.3514, 0.7159, 0.9581], ["O", 0.1965, 0.8687, 0.9633], ["O", 0.1658, 0.317, 0.9636], ["Al", 0.1915, 0.6222, 0.9388], ["Sc", 0.7941, 0.0941, 0.8831], ["O", 0.611, 0.931, 0.742], ["O", 0.0425, 0.2076, 0.6968], ["Al", 0.623, 0.1015, 0.7385], ["O", 0.9195, 0.0547, 0.7459], ["O", 0.2398, 0.4806, 0.6986], ["Al", 0.0903, 0.3744, 0.6757], ["Sc", 0.7755, 0.8609, 0.9334], ["Al", 0.6089, 0.9787, 0.8169], ["O", 0.5228, 0.7534, 0.9106], ["O", 0.3361, 0.9938, 0.7011], ["O", 0.6041, 0.3532, 0.8536], ["O", 0.795, 0.9272, 0.6992], ["Al", 0.7583, 0.5196, 0.938], ["Sc", 0.2386, 0.3829, 0.8776], ["O", 0.4586, 0.5044, 0.6525], ["O", 0.0672, 0.0955, 0.7968], ["O", 0.8827, 0.8639, 0.8304], ["O", 0.9382, 0.7916, 0.7], ["Sc", 0.0911, 0.0639, 0.8935], ["Al", 0.3363, 0.3269, 0.6624], ["Al", 0.333, 0.7352, 0.8298], ["Al", 0.9149, 0.0327, 0.8178], ["Al", 0.4825, 0.7542, 0.7309], ["Al", 0.5125, 0.8888, 0.9392], ["O", 0.9415, 0.4012, 0.8074], ["O", 0.8348, 0.6908, 0.6509], ["Al", 0.5118, 0.5902, 0.9261], ["O", 0.1808, 0.3233, 0.6493], ["O", 0.8748, 0.2033, 0.9627], ["O", 0.451, 0.8456, 0.805], ["O", 0.9891, 0.9811, 0.6529], ["O", 0.7822, 0.2346, 0.7536], ["Al", 0.9177, 0.0624, 0.6764], ["O", 0.1457, 0.7009, 0.7049], ["O", 0.9217, 0.5508, 0.8556], ["O", 0.9947, 0.435, 0.6517], ["O", 0.1126, 0.233, 0.9131], ["O", 0.459, 0.9934, 0.6513], ["Al", 0.1561, 0.5617, 0.7205], ["Al", 0.7557, 0.2161, 0.9392], ["Al", 0.4453, 0.6592, 0.6648], ["O", 0.1721, 0.4887, 0.9146], ["O", 0.4127, 0.4028, 0.7557], ["O", 0.1685, 0.6518, 0.8142], ["Al", 0.4009, 0.2541, 0.8486], ["O", 0.7636, 0.01, 0.8024], ["Sc", 0.8315, 0.4294, 0.7681], ["O", 0.7797, 0.2462, 0.8603], ["O", 0.3298, 0.7976, 0.8652], ["O", 0.8917, 0.648, 0.9603], ["O", 0.6604, 0.3122, 0.6528], ["Sc", 0.2583, 0.2815, 0.7872], ["O", 0.136, 0.3489, 0.7582], ["O", 0.6372, 0.8541, 0.9613], ["O", 0.8418, 0.147, 0.6549], ["O", 0.2291, 0.1842, 0.866], ["O", 0.9775, 0.3924, 0.705], ["O", 0.0305, 0.8541, 0.8843], ["Sc", 0.3044, 0.2992, 0.9398], ["Sc", 0.805, 0.2988, 0.6761], ["Sc", 0.9949, 0.7035, 0.7319], ["O", 0.3502, 0.1907, 0.6467], ["Sc", 0.0451, 0.8115, 0.9339], ["O", 0.8535, 0.9402, 0.8918], ["Al", 0.345, 0.0139, 0.9456], ["O", 0.315, 0.4849, 0.8021], ["O", 0.8444, 0.8311, 0.7688], ["Al", 0.6054, 0.1947, 0.8517], ["Sc", 0.2695, 0.3296, 0.7244], ["O", 0.693, 0.6441, 0.9299], ["O", 0.3921, 0.9253, 0.9172], ["Sc", 0.9568, 0.2443, 0.7372], ["O", 0.4017, 0.4153, 0.8481], ["Al", 0.8678, 0.8124, 0.8675], ["Al", 0.9373, 0.3053, 0.839], ["Sc", 0.9972, 0.4929, 0.8917], ["Sc", 0.3036, 0.824, 0.676], ["O", 0.8919, 0.6281, 0.7993], ["Al", 0.0295, 0.9983, 0.763], ["O", 0.9432, 0.1484, 0.8473], ["O", 0.7977, 0.4823, 0.9041], ["Sc", 0.2809, 0.9295, 0.8839], ["O", 0.4416, 0.6695, 0.8472], ["O", 0.0422, 0.5458, 0.7525], ["O", 0.793, 0.5516, 0.7397], ["O", 0.9518, 0.9318, 0.9561], ["Al", 0.9991, 0.8263, 0.6641], ["O", 0.3635, 0.1736, 0.9614], ["Sc", 0.2893, 0.025, 0.7397], ["Sc", 0.7344, 0.7359, 0.6863], ["O", 0.6198, 0.9594, 0.8586]]}, "structure_after_r2scan": {"lattice_angstrom": [[9.567, 5.524, 0.0], [-9.567, 5.524, 0.0], [0.0, 0.0, 45.898]], "sites_fractional": [["Ga", 0.9983, 0.4909, 0.6132], ["Ga", 0.1625, 0.8312, 0.6098], ["Ga", 0.9971, 0.9981, 0.6113], ["Ga", 0.1638, 0.3306, 0.6094], ["Ga", 0.3251, 0.6661, 0.6079], ["Ga", 0.332, 0.1641, 0.6082], ["Ga", 0.4955, 0.5018, 0.6111], ["Ga", 0.6592, 0.8249, 0.6131], ["Ga", 0.4946, 0.9974, 0.6123], ["Ga", 0.6636, 0.3313, 0.6124], ["Ga", 0.8283, 0.6639, 0.6114], ["Ga", 0.8308, 0.161, 0.6133], ["N", 0.1559, 0.6613, 0.5966], ["N", 0.3298, 0.9965, 0.5961], ["N", 0.1622, 0.1625, 0.5966], ["N", 0.3296, 0.4991, 0.5961], ["N", 0.4989, 0.8335, 0.5973], ["N", 0.5012, 0.3374, 0.597], ["N", 0.6624, 0.663, 0.5972], ["N", 0.8269, 0.9932, 0.5989], ["N", 0.6653, 0.1638, 0.5986], ["N", 0.833, 0.4976, 0.599], ["N", 0.9954, 0.8321, 0.597], ["N", 0.9951, 0.325, 0.5969], ["Ga", 0.1642, 0.6655, 0.5544], ["Ga", 0.3333, 0.9992, 0.5542], ["Ga", 0.1656, 0.1658, 0.5543], ["Ga", 0.3333, 0.4997, 0.5541], ["Ga", 0.5011, 0.8345, 0.555], ["Ga", 0.5015, 0.335, 0.5547], ["Ga", 0.6662, 0.6664, 0.5548], ["Ga", 0.8321, 0.9992, 0.5556], ["Ga", 0.6667, 0.1662, 0.5557], ["Ga", 0.8337, 0.4997, 0.5558], ["Ga", 0.9994, 0.8334, 0.5547], ["Ga", 0.9989, 0.3322, 0.5548], ["N", 0.0, 0.5, 0.5408], ["N", 0.1667, 0.8333, 0.5408], ["N", 0.0, 0.0, 0.5408], ["N", 0.1667, 0.3333, 0.5408], ["N", 0.3333, 0.6667, 0.5408], ["N", 0.3333, 0.1667, 0.5408], ["N", 0.5, 0.5, 0.5408], ["N", 0.6667, 0.8333, 0.5408], ["N", 0.5, 0.0, 0.5408], ["N", 0.6667, 0.3333, 0.5408], ["N", 0.8333, 0.6667, 0.5408], ["N", 0.8333, 0.1667, 0.5408], ["Ga", 0.0, 0.5, 0.4981], ["Ga", 0.1667, 0.8333, 0.4981], ["Ga", 0.0, 0.0, 0.4981], ["Ga", 0.1667, 0.3333, 0.4981], ["Ga", 0.3333, 0.6667, 0.4981], ["Ga", 0.3333, 0.1667, 0.4981], ["Ga", 0.5, 0.5, 0.4981], ["Ga", 0.6667, 0.8333, 0.4981], ["Ga", 0.5, 0.0, 0.4981], ["Ga", 0.6667, 0.3333, 0.4981], ["Ga", 0.8333, 0.6667, 0.4981], ["Ga", 0.8333, 0.1667, 0.4981], ["N", 0.1667, 0.6667, 0.4842], ["N", 0.3333, 1.0, 0.4842], ["N", 0.1667, 0.1667, 0.4842], ["N", 0.3333, 0.5, 0.4842], ["N", 0.5, 0.8333, 0.4842], ["N", 0.5, 0.3333, 0.4842], ["N", 0.6667, 0.6667, 0.4842], ["N", 0.8333, 1.0, 0.4842], ["N", 0.6667, 0.1667, 0.4842], ["N", 0.8333, 0.5, 0.4842], ["N", 0.0, 0.8333, 0.4842], ["N", 1.0, 0.3333, 0.4842], ["Ga", 0.1667, 0.6667, 0.4415], ["Ga", 0.3333, 1.0, 0.4415], ["Ga", 0.1667, 0.1667, 0.4415], ["Ga", 0.3333, 0.5, 0.4415], ["Ga", 0.5, 0.8333, 0.4415], ["Ga", 0.5, 0.3333, 0.4415], ["Ga", 0.6667, 0.6667, 0.4415], ["Ga", 0.8333, 1.0, 0.4415], ["Ga", 0.6667, 0.1667, 0.4415], ["Ga", 0.8333, 0.5, 0.4415], ["Ga", 0.0, 0.8333, 0.4415], ["Ga", 1.0, 0.3333, 0.4415], ["N", 0.0, 0.5, 0.4276], ["N", 0.1667, 0.8333, 0.4276], ["N", 0.0, 0.0, 0.4276], ["N", 0.1667, 0.3333, 0.4276], ["N", 0.3333, 0.6667, 0.4276], ["N", 0.3333, 0.1667, 0.4276], ["N", 0.5, 0.5, 0.4276], ["N", 0.6667, 0.8333, 0.4276], ["N", 0.5, 0.0, 0.4276], ["N", 0.6667, 0.3333, 0.4276], ["N", 0.8333, 0.6667, 0.4276], ["N", 0.8333, 0.1667, 0.4276], ["Ga", 0.0, 0.5, 0.385], ["Ga", 0.1667, 0.8333, 0.385], ["Ga", 0.0, 0.0, 0.385], ["Ga", 0.1667, 0.3333, 0.385], ["Ga", 0.3333, 0.6667, 0.385], ["Ga", 0.3333, 0.1667, 0.385], ["Ga", 0.5, 0.5, 0.385], ["Ga", 0.6667, 0.8333, 0.385], ["Ga", 0.5, 0.0, 0.385], ["Ga", 0.6667, 0.3333, 0.385], ["Ga", 0.8333, 0.6667, 0.385], ["Ga", 0.8333, 0.1667, 0.385], ["N", 0.1667, 0.6667, 0.371], ["N", 0.3333, 1.0, 0.371], ["N", 0.1667, 0.1667, 0.371], ["N", 0.3333, 0.5, 0.371], ["N", 0.5, 0.8333, 0.371], ["N", 0.5, 0.3333, 0.371], ["N", 0.6667, 0.6667, 0.371], ["N", 0.8333, 1.0, 0.371], ["N", 0.6667, 0.1667, 0.371], ["N", 0.8333, 0.5, 0.371], ["N", 0.0, 0.8333, 0.371], ["N", 1.0, 0.3333, 0.371], ["H", 0.3333, 1.0, 0.3488], ["H", 0.1667, 0.1667, 0.3488], ["H", 0.3333, 0.5, 0.3488], ["H", 0.5, 0.8333, 0.3488], ["H", 0.6667, 0.6667, 0.3488], ["H", 0.6667, 0.1667, 0.3488], ["H", 0.8333, 0.5, 0.3488], ["H", 0.0, 0.8333, 0.3488], ["H", 1.0, 0.3333, 0.3488], ["Ga", 0.0075, 0.5008, 0.9995], ["Ga", 0.1726, 0.8399, 0.0026], ["Ga", 0.9964, 0.9942, 0.9965], ["Ga", 0.1687, 0.336, 0.0026], ["Ga", 0.3372, 0.6756, 0.9986], ["Ga", 0.3392, 0.1706, 0.0015], ["Ga", 0.4995, 0.5044, 0.9988], ["Ga", 0.665, 0.8389, 0.0006], ["Ga", 0.5035, 0.0052, 0.0032], ["Ga", 0.6724, 0.3354, 0.9981], ["Ga", 0.8436, 0.6678, 0.9992], ["Ga", 0.8432, 0.1729, 0.0016], ["N", 0.1702, 0.671, 0.014], ["N", 0.3378, 0.0061, 0.0162], ["N", 0.1653, 0.1623, 0.0131], ["N", 0.3366, 0.5079, 0.0139], ["N", 0.5003, 0.8361, 0.0153], ["N", 0.5079, 0.3409, 0.0131], ["N", 0.6725, 0.6706, 0.0114], ["N", 0.8369, 0.0015, 0.0134], ["N", 0.6737, 0.1726, 0.014], ["N", 0.8381, 0.4992, 0.0133], ["N", 0.0021, 0.8357, 0.014], ["N", 0.0054, 0.3376, 0.0162], ["Ga", 0.1672, 0.6666, 0.0564], ["Ga", 0.3337, 0.0008, 0.0577], ["Ga", 0.1655, 0.1647, 0.056], ["Ga", 0.3341, 0.5019, 0.0564], ["Ga", 0.4993, 0.8328, 0.0572], ["Ga", 0.5019, 0.3349, 0.0561], ["Ga", 0.6676, 0.6669, 0.0555], ["Ga", 0.8346, 0.0003, 0.0562], ["Ga", 0.6681, 0.1685, 0.0566], ["Ga", 0.834, 0.4994, 0.056], ["Ga", 0.9998, 0.8341, 0.0564], ["Ga", 0.0006, 0.3344, 0.0575], ["N", 0.0, 0.5, 0.0705], ["N", 0.1667, 0.8333, 0.0705], ["N", 0.0, 0.0, 0.0705], ["N", 0.1667, 0.3333, 0.0705], ["N", 0.3333, 0.6667, 0.0705], ["N", 0.3333, 0.1667, 0.0705], ["N", 0.5, 0.5, 0.0705], ["N", 0.6667, 0.8333, 0.0705], ["N", 0.5, 0.0, 0.0705], ["N", 0.6667, 0.3333, 0.0705], ["N", 0.8333, 0.6667, 0.0705], ["N", 0.8333, 0.1667, 0.0705], ["Ga", 0.0, 0.5, 0.1132], ["Ga", 0.1667, 0.8333, 0.1132], ["Ga", 0.0, 0.0, 0.1132], ["Ga", 0.1667, 0.3333, 0.1132], ["Ga", 0.3333, 0.6667, 0.1132], ["Ga", 0.3333, 0.1667, 0.1132], ["Ga", 0.5, 0.5, 0.1132], ["Ga", 0.6667, 0.8333, 0.1132], ["Ga", 0.5, 0.0, 0.1132], ["Ga", 0.6667, 0.3333, 0.1132], ["Ga", 0.8333, 0.6667, 0.1132], ["Ga", 0.8333, 0.1667, 0.1132], ["N", 0.1667, 0.6667, 0.1271], ["N", 0.3333, 1.0, 0.1271], ["N", 0.1667, 0.1667, 0.1271], ["N", 0.3333, 0.5, 0.1271], ["N", 0.5, 0.8333, 0.1271], ["N", 0.5, 0.3333, 0.1271], ["N", 0.6667, 0.6667, 0.1271], ["N", 0.8333, 1.0, 0.1271], ["N", 0.6667, 0.1667, 0.1271], ["N", 0.8333, 0.5, 0.1271], ["N", 0.0, 0.8333, 0.1271], ["N", 1.0, 0.3333, 0.1271], ["Ga", 0.1667, 0.6667, 0.1698], ["Ga", 0.3333, 1.0, 0.1698], ["Ga", 0.1667, 0.1667, 0.1698], ["Ga", 0.3333, 0.5, 0.1698], ["Ga", 0.5, 0.8333, 0.1698], ["Ga", 0.5, 0.3333, 0.1698], ["Ga", 0.6667, 0.6667, 0.1698], ["Ga", 0.8333, 1.0, 0.1698], ["Ga", 0.6667, 0.1667, 0.1698], ["Ga", 0.8333, 0.5, 0.1698], ["Ga", 0.0, 0.8333, 0.1698], ["Ga", 1.0, 0.3333, 0.1698], ["N", 0.0, 0.5, 0.1837], ["N", 0.1667, 0.8333, 0.1837], ["N", 0.0, 0.0, 0.1837], ["N", 0.1667, 0.3333, 0.1837], ["N", 0.3333, 0.6667, 0.1837], ["N", 0.3333, 0.1667, 0.1837], ["N", 0.5, 0.5, 0.1837], ["N", 0.6667, 0.8333, 0.1837], ["N", 0.5, 0.0, 0.1837], ["N", 0.6667, 0.3333, 0.1837], ["N", 0.8333, 0.6667, 0.1837], ["N", 0.8333, 0.1667, 0.1837], ["Ga", 0.0, 0.5, 0.2263], ["Ga", 0.1667, 0.8333, 0.2263], ["Ga", 0.0, 0.0, 0.2263], ["Ga", 0.1667, 0.3333, 0.2263], ["Ga", 0.3333, 0.6667, 0.2263], ["Ga", 0.3333, 0.1667, 0.2263], ["Ga", 0.5, 0.5, 0.2263], ["Ga", 0.6667, 0.8333, 0.2263], ["Ga", 0.5, 0.0, 0.2263], ["Ga", 0.6667, 0.3333, 0.2263], ["Ga", 0.8333, 0.6667, 0.2263], ["Ga", 0.8333, 0.1667, 0.2263], ["N", 0.1667, 0.6667, 0.2403], ["N", 0.3333, 1.0, 0.2403], ["N", 0.1667, 0.1667, 0.2403], ["N", 0.3333, 0.5, 0.2403], ["N", 0.5, 0.8333, 0.2403], ["N", 0.5, 0.3333, 0.2403], ["N", 0.6667, 0.6667, 0.2403], ["N", 0.8333, 1.0, 0.2403], ["N", 0.6667, 0.1667, 0.2403], ["N", 0.8333, 0.5, 0.2403], ["N", 0.0, 0.8333, 0.2403], ["N", 1.0, 0.3333, 0.2403], ["H", 0.3333, 1.0, 0.2625], ["H", 0.1667, 0.1667, 0.2625], ["H", 0.3333, 0.5, 0.2625], ["H", 0.5, 0.8333, 0.2625], ["H", 0.6667, 0.6667, 0.2625], ["H", 0.6667, 0.1667, 0.2625], ["H", 0.8333, 0.5, 0.2625], ["H", 0.0, 0.8333, 0.2625], ["H", 1.0, 0.3333, 0.2625], ["O", 0.1025, 0.6882, 0.9159], ["O", 0.0799, 0.4286, 0.8605], ["O", 0.6207, 0.7109, 0.7303], ["O", 0.4782, 0.1051, 0.7585], ["O", 0.3796, 0.2189, 0.8092], ["O", 0.1026, 0.8941, 0.7542], ["Sc", 0.6148, 0.5353, 0.7606], ["O", 0.0553, 0.4943, 0.9613], ["O", 0.2183, 0.0263, 0.9181], ["O", 0.6413, 0.1766, 0.7029], ["Al", 0.7605, 0.9015, 0.7408], ["O", 0.4294, 0.1172, 0.8644], ["O", 0.3939, 0.4445, 0.9067], ["O", 0.6247, 0.7755, 0.6526], ["Al", 0.4676, 0.5636, 0.8247], ["Sc", 0.4775, 0.1581, 0.6756], ["Al", 0.516, 0.2091, 0.7908], ["O", 0.6353, 0.3786, 0.7802], ["Al", 0.7448, 0.5128, 0.8681], ["O", 0.3146, 0.6765, 0.6472], ["O", 0.7021, 0.3476, 0.9557], ["O", 0.4948, 0.0194, 0.9637], ["Al", 0.8089, 0.7409, 0.8026], ["O", 0.1462, 0.8318, 0.65], ["O", 0.6723, 0.0526, 0.9211], ["Al", 0.0439, 0.3347, 0.9384], ["O", 0.5901, 0.1404, 0.8156], ["Al", 0.487, 0.8053, 0.875], ["O", 0.6214, 0.6269, 0.8021], ["O", 0.444, 0.7647, 0.6946], ["O", 0.7183, 0.6531, 0.866], ["O", 0.463, 0.4905, 0.9592], ["Al", 0.9855, 0.5837, 0.8207], ["O", 0.3789, 0.2983, 0.6974], ["O", 0.2038, 0.1562, 0.7493], ["O", 0.8954, 0.3034, 0.9135], ["O", 0.3144, 0.654, 0.7458], ["Sc", 0.1914, 0.546, 0.7798], ["O", 0.3485, 0.7183, 0.958], ["O", 0.1926, 0.873, 0.9632], ["O", 0.1648, 0.3211, 0.9633], ["Al", 0.1885, 0.6248, 0.9387], ["Sc", 0.7902, 0.1016, 0.8831], ["O", 0.6111, 0.9374, 0.742], ["O", 0.0393, 0.2117, 0.6969], ["Al", 0.6218, 0.1073, 0.7388], ["O", 0.9195, 0.0606, 0.7457], ["O", 0.2382, 0.4856, 0.6987], ["Al", 0.0893, 0.3778, 0.6758], ["Sc", 0.7723, 0.8673, 0.9332], ["Al", 0.6058, 0.9848, 0.8172], ["O", 0.52, 0.7592, 0.9107], ["O", 0.3369, 0.9992, 0.7011], ["O", 0.6018, 0.3628, 0.8527], ["O", 0.7949, 0.9318, 0.6994], ["Al", 0.7527, 0.5233, 0.9378], ["Sc", 0.2318, 0.386, 0.8776], ["O", 0.4583, 0.5085, 0.6528], ["O", 0.0646, 0.103, 0.7972], ["O", 0.8816, 0.872, 0.8312], ["O", 0.9377, 0.7958, 0.7], ["Sc", 0.0855, 0.067, 0.8937], ["Al", 0.3357, 0.3309, 0.663], ["Al", 0.3299, 0.7412, 0.8301], ["Al", 0.9128, 0.0404, 0.8184], ["Al", 0.483, 0.7602, 0.731], ["Al", 0.5098, 0.8932, 0.9393], ["O", 0.9374, 0.4094, 0.8077], ["O", 0.8353, 0.6938, 0.651], ["Al", 0.5095, 0.5947, 0.9259], ["O", 0.1805, 0.3264, 0.6496], ["O", 0.8734, 0.2068, 0.9625], ["O", 0.4488, 0.8509, 0.8054], ["O", 0.9876, 0.9833, 0.6531], ["O", 0.7811, 0.2405, 0.7538], ["Al", 0.9169, 0.0661, 0.6764], ["O", 0.1446, 0.7059, 0.7048], ["O", 0.9185, 0.5603, 0.8558], ["O", 0.9945, 0.4373, 0.6515], ["O", 0.1081, 0.237, 0.9129], ["O", 0.4591, 0.9971, 0.6513], ["Al", 0.1532, 0.5656, 0.7205], ["Al", 0.7543, 0.2216, 0.9393], ["Al", 0.4468, 0.665, 0.6649], ["O", 0.1682, 0.4919, 0.9144], ["O", 0.4135, 0.4118, 0.7564], ["O", 0.1658, 0.6594, 0.8143], ["Al", 0.3974, 0.2602, 0.8486], ["O", 0.7609, 0.0159, 0.8031], ["Sc", 0.8299, 0.4349, 0.7685], ["O", 0.7784, 0.2558, 0.8604], ["O", 0.3276, 0.8054, 0.8654], ["O", 0.8861, 0.6498, 0.9601], ["O", 0.6616, 0.3153, 0.6526], ["Sc", 0.2575, 0.2906, 0.7877], ["O", 0.1358, 0.3587, 0.7583], ["O", 0.6348, 0.8582, 0.9614], ["O", 0.8418, 0.1501, 0.6547], ["O", 0.2264, 0.1856, 0.8664], ["O", 0.9775, 0.3985, 0.7052], ["O", 0.0146, 0.8535, 0.887], ["Sc", 0.3026, 0.3029, 0.9393], ["Sc", 0.8055, 0.3029, 0.6762], ["Sc", 0.9944, 0.7097, 0.7325], ["O", 0.3518, 0.1966, 0.6469], ["Sc", 0.0401, 0.8139, 0.9335], ["O", 0.8465, 0.9479, 0.8916], ["Al", 0.3413, 0.0169, 0.9456], ["O", 0.3145, 0.4949, 0.8021], ["O", 0.8431, 0.8384, 0.7694], ["Al", 0.6054, 0.2058, 0.8512], ["Sc", 0.271, 0.3406, 0.7252], ["O", 0.6907, 0.6508, 0.9295], ["O", 0.3901, 0.9302, 0.9173], ["Sc", 0.9558, 0.2498, 0.7374], ["O", 0.3925, 0.418, 0.8476], ["Al", 0.8583, 0.8173, 0.8682], ["Al", 0.9353, 0.3132, 0.839], ["Sc", 0.9926, 0.4985, 0.8917], ["Sc", 0.3031, 0.8281, 0.6764], ["O", 0.8905, 0.6376, 0.7994], ["Al", 0.0289, 0.0063, 0.7634], ["O", 0.9419, 0.1575, 0.8475], ["O", 0.7906, 0.4856, 0.9038], ["Sc", 0.2849, 0.9417, 0.884], ["O", 0.4388, 0.6761, 0.8476], ["O", 0.0413, 0.5536, 0.7526], ["O", 0.7928, 0.5581, 0.74], ["O", 0.9482, 0.935, 0.9561], ["Al", 0.9991, 0.8288, 0.6643], ["O", 0.3601, 0.1764, 0.9613], ["Sc", 0.2885, 0.0372, 0.7391], ["Sc", 0.7356, 0.7417, 0.6866], ["O", 0.6166, 0.9663, 0.8588]]}, "definitions": "The barrier for holes is the channel's valence edge less the insulator's, and that for electrons is the insulator's conduction edge less the channel's. By our own rule, the glass's valence edge passes over one filled level for every 20 anions, which in oxides usually puts it 0.2 to 0.7 eV under the highest, and with nitrogen can put it further. Its conduction edge passes over up to as many empty levels that are spread over fewer than ten atoms.", "run_times": ["r²SCAN and HSE06 on the channel's crystal (4 atoms): 11 s on 16 vCPUs (Intel Xeon).", "melt, quench and vibrations of the glass with PET-MAD, 6 runs (120 atoms): 1,468 to 2,858 s each on 4 vCPUs (AMD EPYC, Intel Xeon).", "r²SCAN relaxation of the glass in the DFT code, 6 runs (120 atoms): 139 to 681 s each on 16 vCPUs (AMD EPYC).", "levels of the glass in the DFT code, once with HSE06 and twice with dielectric-dependent PBE0, 6 runs (120 atoms): 236 to 462 s each on 16 vCPUs (AMD EPYC, Intel Xeon).", "melt and quench of the insulator on the channel with PET-MAD, 10 runs (302 atoms): 946 to 1,698 s each on 16 vCPUs (AMD EPYC, Intel Xeon).", "r²SCAN relaxation of the stack in the DFT code, 10 runs (392 atoms): 336 to 787 s each on 16 vCPUs (AMD EPYC, Intel Xeon)."]}